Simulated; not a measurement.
{"series": "Ions by the loss of Br from SnBr3X, in the gas", "what_changes": "the ligand X", "about": "These values are gathered from the members' own records, and the series may have further members that aren't given here. A pair of members is compared in the methods that have both. The methods disagree on it if two put it in opposite orders, each by more than any stated margin, and it's otherwise too close to tell if one is within that margin. Signs are counted likewise. A percentage is null where the mean size is within the margin. Agreement between methods doesn't show that they're right.", "quantities": [{"quantity": "the threshold at 0 K of dissociative attachment, with the electron on what is lost, in eV", "methods_and_checks": ["A threshold is the least energy that an electron has to bring for the parts at rest, with no barrier or resonance calculated, and a negative one means that the step gives out energy. Single points in PySCF, in a triple-zeta basis with diffuse functions (quadruple zeta for CCSD(T)), on ωB97X-D3(BJ) structures, with a shared spin–orbit shift and, unless the value is vertical, zero-point energy. A member may never have been made. Each ion has the lowest form that any start reached. Other isomers weren't searched for, and may lie lower. Thresholds of attachment aren't checked against measurements."], "members": [{"member": "e⁻ + SnHBr3 → SnHBr2 + Br⁻ (X = H)", "ωB97M-V": -0.15, "PBE0-D3(BJ)": -0.14, "r²SCAN-D4": -0.22, "B2GP-PLYP-D3(BJ)": -0.09, "CCSD(T)": -0.1}, {"member": "e⁻ + SnMeBr3 → SnMeBr2 + Br⁻ (X = Me)", "ωB97M-V": -0.1, "PBE0-D3(BJ)": -0.09, "r²SCAN-D4": -0.18, "B2GP-PLYP-D3(BJ)": -0.05, "CCSD(T)": -0.05}, {"member": "e⁻ + SnFBr3 → SnFBr2 + Br⁻ (X = F)", "ωB97M-V": -0.32, "PBE0-D3(BJ)": -0.32, "r²SCAN-D4": -0.39, "B2GP-PLYP-D3(BJ)": -0.27, "CCSD(T)": -0.24}, {"member": "e⁻ + SnClBr3 → SnClBr2 + Br⁻ (X = Cl)", "ωB97M-V": -0.33, "PBE0-D3(BJ)": -0.33, "r²SCAN-D4": -0.41, "B2GP-PLYP-D3(BJ)": -0.28, "CCSD(T)": -0.27}, {"member": "e⁻ + SnBr4 → SnBr3 + Br⁻ (X = Br)", "ωB97M-V": -0.35, "PBE0-D3(BJ)": -0.36, "r²SCAN-D4": -0.44, "B2GP-PLYP-D3(BJ)": -0.31, "CCSD(T)": -0.29}, {"member": "e⁻ + SnBr3I → SnBr2I + Br⁻ (X = I)", "ωB97M-V": -0.38, "PBE0-D3(BJ)": -0.38, "r²SCAN-D4": -0.47, "B2GP-PLYP-D3(BJ)": -0.34, "CCSD(T)": -0.33}], "agreement": {"margin": 0.05, "all methods": {"on_each_member's_sign": {"agree": 5, "disagree": 0, "too_close_to_tell": 1}, "on_each_pair's_order": {"agree": 9, "disagree": 0, "too_close_to_tell": 6}}, "PBE0-D3(BJ) against ωB97M-V": {"on_each_member's_sign": {"agree": 6, "disagree": 0}, "on_each_pair's_order": {"agree": 9, "disagree": 0, "too_close_to_tell": 6}, "mean_difference": 0.00167, "mean_absolute_difference_as_percent_of_the_mean_size": 1.8, "mean_absolute_difference_in_changes_between_members_as_percent_of_their_mean_size": 6.5}, "r²SCAN-D4 against ωB97M-V": {"on_each_member's_sign": {"agree": 6, "disagree": 0}, "on_each_pair's_order": {"agree": 9, "disagree": 0, "too_close_to_tell": 6}, "mean_difference": -0.08, "mean_absolute_difference_as_percent_of_the_mean_size": 29.4, "mean_absolute_difference_in_changes_between_members_as_percent_of_their_mean_size": 8.0}, "B2GP-PLYP-D3(BJ) against ωB97M-V": {"on_each_member's_sign": {"agree": 5, "disagree": 0, "too_close_to_tell": 1}, "on_each_pair's_order": {"agree": 9, "disagree": 0, "too_close_to_tell": 6}, "mean_difference": 0.0483, "mean_absolute_difference_as_percent_of_the_mean_size": 17.8, "mean_absolute_difference_in_changes_between_members_as_percent_of_their_mean_size": 6.5}, "CCSD(T) against ωB97M-V": {"on_each_member's_sign": {"agree": 5, "disagree": 0, "too_close_to_tell": 1}, "on_each_pair's_order": {"agree": 9, "disagree": 0, "too_close_to_tell": 6}, "mean_difference": 0.0583, "mean_absolute_difference_as_percent_of_the_mean_size": 21.5, "mean_absolute_difference_in_changes_between_members_as_percent_of_their_mean_size": 9.5}}}, {"quantity": "the threshold at 0 K of dissociative ionisation, in eV", "methods_and_checks": ["A threshold is the least energy that an electron has to bring for the parts at rest, with no barrier or resonance calculated, and a negative one means that the step gives out energy. Single points in PySCF, in a triple-zeta basis with diffuse functions (quadruple zeta for CCSD(T)), on ωB97X-D3(BJ) structures, with a shared spin–orbit shift and, unless the value is vertical, zero-point energy. A member may never have been made. Each ion has the lowest form that any start reached. Other isomers weren't searched for, and may lie lower. The check that follows covers only the members that are marked as within it. On 16 measured thresholds of dissociative ionisation (of halomethanes, three hydrides and three carbonyls), ωB97M-V is off by a mean of 0.25 eV (2.1%), which passes the limit of 3% that was set beforehand, as do its trends."], "members": [{"member": "e⁻ + SnHBr3 → SnHBr2⁺ + Br + 2 e⁻ (X = H)", "ωB97M-V": 11.04, "PBE0-D3(BJ)": 11.09, "r²SCAN-D4": 11.16, "B2GP-PLYP-D3(BJ)": 11.07, "CCSD(T)": 11.1}, {"member": "e⁻ + SnMeBr3 → SnMeBr2⁺ + Br + 2 e⁻ (X = Me)", "ωB97M-V": 10.71, "PBE0-D3(BJ)": 10.74, "r²SCAN-D4": 10.8, "B2GP-PLYP-D3(BJ)": 10.73, "CCSD(T)": 10.78}, {"member": "e⁻ + SnFBr3 → SnFBr2⁺ + Br + 2 e⁻ (X = F)", "ωB97M-V": 11.61, "PBE0-D3(BJ)": 11.65, "r²SCAN-D4": 11.71, "B2GP-PLYP-D3(BJ)": 11.64, "CCSD(T)": 11.67}, {"member": "e⁻ + SnClBr3 → SnClBr2⁺ + Br + 2 e⁻ (X = Cl)", "ωB97M-V": 11.29, "PBE0-D3(BJ)": 11.33, "r²SCAN-D4": 11.39, "B2GP-PLYP-D3(BJ)": 11.32, "CCSD(T)": 11.34}, {"member": "e⁻ + SnBr4 → SnBr3⁺ + Br + 2 e⁻ (X = Br)", "ωB97M-V": 11.14, "PBE0-D3(BJ)": 11.17, "r²SCAN-D4": 11.22, "B2GP-PLYP-D3(BJ)": 11.15, "CCSD(T)": 11.19}, {"member": "e⁻ + SnBr3I → SnBr2I⁺ + Br + 2 e⁻ (X = I)", "ωB97M-V": 10.92, "PBE0-D3(BJ)": 10.94, "r²SCAN-D4": 10.98, "B2GP-PLYP-D3(BJ)": 10.91, "CCSD(T)": 10.94}], "agreement": {"margin": 0.05, "all methods": {"on_each_member's_sign": {"agree": 6, "disagree": 0}, "on_each_pair's_order": {"agree": 15, "disagree": 0}}, "PBE0-D3(BJ) against ωB97M-V": {"on_each_member's_sign": {"agree": 6, "disagree": 0}, "on_each_pair's_order": {"agree": 15, "disagree": 0}, "mean_difference": 0.035, "mean_absolute_difference_as_percent_of_the_mean_size": 0.3, "mean_absolute_difference_in_changes_between_members_as_percent_of_their_mean_size": 3.3}, "r²SCAN-D4 against ωB97M-V": {"on_each_member's_sign": {"agree": 6, "disagree": 0}, "on_each_pair's_order": {"agree": 15, "disagree": 0}, "mean_difference": 0.0917, "mean_absolute_difference_as_percent_of_the_mean_size": 0.8, "mean_absolute_difference_in_changes_between_members_as_percent_of_their_mean_size": 6.5}, "B2GP-PLYP-D3(BJ) against ωB97M-V": {"on_each_member's_sign": {"agree": 6, "disagree": 0}, "on_each_pair's_order": {"agree": 15, "disagree": 0}, "mean_difference": 0.0183, "mean_absolute_difference_as_percent_of_the_mean_size": 0.2, "mean_absolute_difference_in_changes_between_members_as_percent_of_their_mean_size": 4.7}, "CCSD(T) against ωB97M-V": {"on_each_member's_sign": {"agree": 6, "disagree": 0}, "on_each_pair's_order": {"agree": 15, "disagree": 0}, "mean_difference": 0.0517, "mean_absolute_difference_as_percent_of_the_mean_size": 0.5, "mean_absolute_difference_in_changes_between_members_as_percent_of_their_mean_size": 5.1}}}, {"quantity": "the threshold at 0 K of dissociative attachment, with the electron on what remains, in eV", "methods_and_checks": ["A threshold is the least energy that an electron has to bring for the parts at rest, with no barrier or resonance calculated, and a negative one means that the step gives out energy. Single points in PySCF, in a triple-zeta basis with diffuse functions (quadruple zeta for CCSD(T)), on ωB97X-D3(BJ) structures, with a shared spin–orbit shift and, unless the value is vertical, zero-point energy. A member may never have been made. Each ion has the lowest form that any start reached. Other isomers weren't searched for, and may lie lower. Thresholds of attachment aren't checked against measurements."], "members": [{"member": "e⁻ + SnHBr3 → SnHBr2⁻ + Br (X = H)", "ωB97M-V": -0.21, "PBE0-D3(BJ)": -0.08, "r²SCAN-D4": -0.08, "B2GP-PLYP-D3(BJ)": -0.16, "CCSD(T)": -0.18}, {"member": "e⁻ + SnMeBr3 → SnMeBr2⁻ + Br (X = Me)", "ωB97M-V": -0.05, "PBE0-D3(BJ)": 0.11, "r²SCAN-D4": 0.1, "B2GP-PLYP-D3(BJ)": 0.01, "CCSD(T)": -0.02}, {"member": "e⁻ + SnFBr3 → SnFBr2⁻ + Br (X = F)", "ωB97M-V": -1.13, "PBE0-D3(BJ)": -1.0, "r²SCAN-D4": -0.98, "B2GP-PLYP-D3(BJ)": -1.11, "CCSD(T)": -1.07}, {"member": "e⁻ + SnClBr3 → SnClBr2⁻ + Br (X = Cl)", "ωB97M-V": -1.13, "PBE0-D3(BJ)": -1.01, "r²SCAN-D4": -1.01, "B2GP-PLYP-D3(BJ)": -1.12, "CCSD(T)": -1.09}, {"member": "e⁻ + SnBr4 → SnBr3⁻ + Br (X = Br)", "ωB97M-V": -1.13, "PBE0-D3(BJ)": -1.01, "r²SCAN-D4": -1.01, "B2GP-PLYP-D3(BJ)": -1.11, "CCSD(T)": -1.1}, {"member": "e⁻ + SnBr3I → SnBr2I⁻ + Br (X = I)", "ωB97M-V": -1.12, "PBE0-D3(BJ)": -0.99, "r²SCAN-D4": -1.0, "B2GP-PLYP-D3(BJ)": -1.08, "CCSD(T)": -1.07}], "agreement": {"margin": 0.05, "all methods": {"on_each_member's_sign": {"agree": 5, "disagree": 0, "too_close_to_tell": 1}, "on_each_pair's_order": {"agree": 9, "disagree": 0, "too_close_to_tell": 6}}, "PBE0-D3(BJ) against ωB97M-V": {"on_each_member's_sign": {"agree": 5, "disagree": 0, "too_close_to_tell": 1}, "on_each_pair's_order": {"agree": 9, "disagree": 0, "too_close_to_tell": 6}, "mean_difference": 0.132, "mean_absolute_difference_as_percent_of_the_mean_size": 16.6, "mean_absolute_difference_in_changes_between_members_as_percent_of_their_mean_size": 2.8}, "r²SCAN-D4 against ωB97M-V": {"on_each_member's_sign": {"agree": 5, "disagree": 0, "too_close_to_tell": 1}, "on_each_pair's_order": {"agree": 9, "disagree": 0, "too_close_to_tell": 6}, "mean_difference": 0.132, "mean_absolute_difference_as_percent_of_the_mean_size": 16.6, "mean_absolute_difference_in_changes_between_members_as_percent_of_their_mean_size": 3.1}, "B2GP-PLYP-D3(BJ) against ωB97M-V": {"on_each_member's_sign": {"agree": 5, "disagree": 0, "too_close_to_tell": 1}, "on_each_pair's_order": {"agree": 9, "disagree": 0, "too_close_to_tell": 6}, "mean_difference": 0.0333, "mean_absolute_difference_as_percent_of_the_mean_size": 4.2, "mean_absolute_difference_in_changes_between_members_as_percent_of_their_mean_size": 4.4}, "CCSD(T) against ωB97M-V": {"on_each_member's_sign": {"agree": 5, "disagree": 0, "too_close_to_tell": 1}, "on_each_pair's_order": {"agree": 9, "disagree": 0, "too_close_to_tell": 6}, "mean_difference": 0.04, "mean_absolute_difference_as_percent_of_the_mean_size": 5.0, "mean_absolute_difference_in_changes_between_members_as_percent_of_their_mean_size": 2.7}}}]}